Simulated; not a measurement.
{"formula": "GaS", "space_group": "P6_3/mmc", "property": "sound speeds, the Debye temperature, and rough estimates of the thermal conductivity", "method": {"name": "Christoffel's equation for sound, starting from the crystal as relaxed in r²SCAN+rVV10", "program": "dft", "run_in": "r²SCAN+rVV10", "by_quantity": ["Debye temperature, longitudinal speed of sound, transverse speed of sound: r²SCAN+rVV10, from the elastic constants"], "in_general": "The elastic constants, from strained cells in the ground state's own method, give the speeds and the Debye temperature. Cahill's model gives the conductivity of a glass, and Slack's formula a rough one for the crystal, with no scattering calculated and the anharmonicity guessed from Poisson's ratio. In our test on 51 measured crystals, with r²SCAN's elastic constants, Slack's was typically off by a factor of 2.6, either way. The ground state's own program gives the stresses. Our own scripts fit the elastic constants to them, and apply the published formulas."}, "values": {"longitudinal_sound_speed_of_a_polycrystal_in_km/s": 4.13, "shear_sound_speed_of_a_polycrystal_in_km/s": 2.41, "Debye_mean_of_the_sound_speeds_in_km/s": 2.42, "highest_sound_speed_in_any_direction_in_km/s": 5.63, "lowest_sound_speed_in_any_direction_in_km/s": 1.59, "acoustic_impedance_of_a_polycrystal_in_MRayl": 16.2, "Debye_temperature_from_the_elastic_constants_in_K": 259, "least_lattice_thermal_conductivity_at_300_K_by_Cahill's_model_in_W/(m_K)": 0.61, "lattice_thermal_conductivity_at_300_K_by_Slack's_formula_in_W/(m_K)": 3.1}, "structure": {"cell": {"a": 3.579, "c": 15.565}, "sites": [["Ga", "4f", "1/3", "2/3", 0.1717], ["S", "4f", "1/3", "2/3", 0.6029]], "relaxed_in": "r²SCAN+rVV10", "starting_structure": "a measured one from the Crystallography Open Database"}, "notes_on_the_results": {"notes": ["Sound, from the elastic constants by the DFT code's r²SCAN+rVV10: in a polycrystal 4.13 km/s lengthwise and 2.41 in shear, from a bulk modulus of 36.4 GPa, a shear modulus of 22.8 GPa and a density of 3.91 g/cm³. Its acoustic impedance is 16.2 MRayl.", "The three waves' speeds in km/s are 5.63, 3.41 and 1.59 along a; 3.07, 1.59 and 1.59 along c. Over all directions they range from 1.59 to 5.63.", "Debye temperature: 259 K, from a mean speed of 2.42 km/s, which is over the single crystal's directions and weights the slowest waves most.", "Cahill's model gives 0.61 W/(m K) at 300 K for the conductivity that its lattice would have as a glass, which is roughly the least that it could have.", "Slack's formula gives 3.1 W/(m K) at 300 K, for 8 atoms in the primitive cell and a Grüneisen parameter of 1.46, which is only guessed from Poisson's ratio, 0.24. No scattering of phonons was calculated."]}, "run_times": {"this_calculation": ["r²SCAN+rVV10 relaxation in a fixed cell for the elastic constants, 3 runs (8 atoms, 128 k-points): from 11 s (1 step) to 27 s (4 steps) on 4 vCPUs (Intel Xeon), summing to 62 s.", "r²SCAN+rVV10 relaxation in a fixed cell for the elastic constants, 2 runs (8 atoms, 128 k-points): 17 s (5 steps) and 19 s (4 steps) on 16 vCPUs (Intel Xeon).", "Together these used 14 vCPU-minutes."]}}